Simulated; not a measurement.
{"formula": "VSb2O5", "space_group": "C2/c", "property": "lattice thermal conductivity", "of": {"temperature_K": 600}, "method": {"name": "the phonons' Boltzmann equation with three-phonon, four-phonon and isotope scattering but none by spins, and wave-like tunnelling between branches, on forces from r²SCAN+U", "program": "The DFT code, phono3py 4.13 and FourPhonon 1.3, with our own scripts for the force constants", "known_error": "In our test of r²SCAN near 300 K on 7 crystals with such strongly damped phonons, it was typically a factor of 1.4 from the measured value, and mostly too low. None of those was a metal or a magnet, or held hydrogen."}, "notes": ["The conductivity is a mean over directions, for the perfect lattice as it is at 0 K, whether or not that survives to this temperature.", "The force constants were fitted to the forces in 46 randomly displaced supercells, with Born charges found by perturbation theory with PBEsol+U, on the crystal as relaxed in that, with a U of 2.4 eV on V.", "The strongest bonds set the cubic forces' share, which says little of a loosely held atom.", "The carriers' medians are weighted by the heat that each mode carries, and that of the free path needn't be the product of the other two. These medians follow whichever modes still carry the heat, so more scattering can raise them.", "The carriers' speed along a direction is only its part that way, and the figures that name no direction are of the mean.", "Branches are counted from the lowest at each wavevector.", "The phonons' mesh has 486 wavevectors, and a listed mode's share of the heat is that of all its equivalent wavevectors together. The modes nearest Γ also stand for the longer waves that the mesh misses, so their shares, and those of the lowest frequencies, depend on the mesh. The four-phonon rates are sampled at random, so the lifetime and share of a mode that is scattered mostly that way can be far off.", "Tunnelling between branches is in the conductivity, and is left out of the shares of the heat and of the medians.", "The grains' walls are taken to scatter every phonon. The values by axis within one grain have the bulk crystal's tunnelling.", "An element's sites are numbered in the order in which the structure lists them.", "The heat capacity and the diffusivity too are the vibrations' alone.", "Wavevectors q are in the reciprocal axes of the conventional cell.", "The values leave out spin–orbit coupling.", "The remaining notes are on the crystal's structure and ground state.", "r²SCAN+U can choose the wrong magnetic order, or give one to a crystal that really has none.", "A U can give moments to a compound with one d electron that really has none, as it does the metal SrVO₃, and VO₂, whose ions really pair."], "caution": "Some of these results are doubtful; see the notes after them.", "structure": {"cell": {"a": 18.068, "b": 4.887, "c": 5.511, "beta": 95.34}, "sites": [["V", "4e", 0, 0.1297, 0.25], ["Sb", "8f", 0.161, 0.2182, 0.6516], ["O", "4e", 0, 0.4563, 0.25], ["O", "8f", 0.0708, 0.0006, 0.0239], ["O", "8f", 0.2055, 0.09, 0.3528]], "relaxed_in": "r²SCAN+U (U = 1 eV on V)", "starting_structure": "a measured one from the Crystallography Open Database"}, "values": {"conductivity_W_per_m_K": 1.5, "conductivity_by_axis_W_per_m_K": {"a": 1.4, "b": 0.66, "c": 2.5}, "principal_conductivities_W_per_m_K": [0.66, 1.3, 2.6], "isotopically_pure_conductivity_W_per_m_K": 1.5, "conductivity_in_100_nm_grains_W_per_m_K": 1.4, "conductivity_by_axis_within_one_100_nm_grain_W_per_m_K": {"a": 1.2, "b": 0.61, "c": 2.2}, "frequency_below_which_heat_is_carried_in_100_nm_grains_cm-1": {"50%": 59, "90%": 451}, "percent_of_heat_by_the_lowest_three_branches_in_100_nm_grains": 49, "lattice_thermal_diffusivity_mm2_per_s": 0.6, "isochoric_heat_capacity_MJ_per_m3_K": 2.52, "heat_carriers": {"median_free_path_nm": 4.8, "median_speed_km_per_s": 2.1, "median_lifetime_ps": 2.6, "percent_of_heat_capacity_that_carries_half_the_heat": 1.4}, "heat_carriers_along_the_best_direction": {"median_speed_km_per_s": 1.9, "median_lifetime_ps": 2.1, "percent_of_heat_capacity_that_carries_half_the_heat": 1.4}, "heat_carriers_along_the_worst_direction": {"median_speed_km_per_s": 1.2, "median_lifetime_ps": 2.8, "percent_of_heat_capacity_that_carries_half_the_heat": 0.54}, "frequency_below_which_heat_is_carried_cm-1": {"50%": 47, "90%": 369}, "percent_of_heat_by_frequency_cm-1": {"0 to 100": 66, "100 to 200": 10, "200 to 300": 10, "300 to 400": 3, "400 to 500": 3, "500 to 600": 4, "over 600": 4}, "percent_of_heat_by_branch": {"1": 13, "2": 26, "3": 18, "4": 5, "5": 2, "6": 2, "7 to 48": 34}, "modes_that_carry_the_most_heat": [{"branch": 2, "at": "q = (1/3, 0, 0)", "equivalent_wavevectors": 2, "frequency_cm-1": 16, "speed_km_per_s": 3.2, "lifetime_ps": 52, "percent_of_heat": 5.5}, {"branch": 3, "at": "q = (1/3, 0, −1/9)", "equivalent_wavevectors": 2, "frequency_cm-1": 29, "speed_km_per_s": 3.7, "lifetime_ps": 19, "percent_of_heat": 2.7}, {"branch": 3, "at": "q = (0, 0, 1/9)", "equivalent_wavevectors": 2, "frequency_cm-1": 34, "speed_km_per_s": 4.8, "lifetime_ps": 7.8, "percent_of_heat": 2.1}, {"branch": 2, "at": "q = (0, 0, 1/9)", "equivalent_wavevectors": 2, "frequency_cm-1": 16, "speed_km_per_s": 2.4, "lifetime_ps": 30, "percent_of_heat": 1.9}, {"branch": 3, "at": "q = (1/3, 1/9, −1/9)", "equivalent_wavevectors": 4, "frequency_cm-1": 36, "speed_km_per_s": 3.4, "lifetime_ps": 8.6, "percent_of_heat": 1.9}, {"branch": 3, "at": "q = (1/3, 0, 0)", "equivalent_wavevectors": 2, "frequency_cm-1": 27, "speed_km_per_s": 4.3, "lifetime_ps": 9.6, "percent_of_heat": 1.8}, {"branch": 2, "at": "q = (1/3, 1/9, 0)", "equivalent_wavevectors": 4, "frequency_cm-1": 23, "speed_km_per_s": 2.5, "lifetime_ps": 13, "percent_of_heat": 1.8}, {"branch": 3, "at": "q = (0, 1/9, 1/9)", "equivalent_wavevectors": 4, "frequency_cm-1": 39, "speed_km_per_s": 4.0, "lifetime_ps": 5.0, "percent_of_heat": 1.7}], "heat_capacity_weighted_anharmonic_linewidth_percent_of_frequency": 5.8, "that_linewidth_without_four_phonon_scattering_percent": 3.6, "cubic_forces_at_classical_thermal_displacements_percent_of_harmonic": 22, "four_phonon_percent_of_heat_carrying_phonons_scattering": 28, "tunnelling_percent_of_conductivity": 27}, "ground_state": {"method": "r²SCAN+U", "program": "dft", "energy_above_hull_meV_per_atom": 15, "magnetic_order": "antiferromagnetic"}, "notes_on_the_results": {"notes": ["The direction of the lowest principal value lies along b.", "The forces are those of the antiferromagnetic state that was calculated, at 0 K. Its spins or orbitals then have less symmetry than the crystal, so the fit averages the force constants over their domains, and misses the harmonic forces by 0.4%. Heat that the spins carry is left out, and so is their scattering of phonons. That scattering would lower the lattice's part, above all where the spins are disordered. In our test at 300 K, MnF₂, MnO and MnTe, and NiO and Fe₂O₃ with a U, came out at 0.7 to 1.4 times their measured conductivities, but Cr₂O₃ at 3.4 times.", "The conductivity would be 44% higher without four-phonon scattering, and 1% lower in the relaxation-time approximation.", "Our own correction for the longest sound waves, which phono3py's mesh samples poorly, gives 9% of the conductivity.", "Tunnelling isn't calculated again for the mean values without four-phonon scattering, with one isotope of each element and in grains, but is held at 0.42 W/(m K).", "By the fitted force constants, the lowest optical mode at Γ is 53 cm⁻¹, with 53% of its kinetic energy on Sb and 41% on O (30% on O1); and the lowest mode of the waves that double the cell, at the zone-boundary point q = (1, 0, 0), is 29 cm⁻¹, moving the atoms mostly along b, with 76% of its kinetic energy on Sb and 23% on O (13% on O3). Under 40 cm⁻¹ the fit can be off by tens of cm⁻¹, and can hide a weak instability.", "At 600 K its phonons are strongly damped. Heat then also shifts their frequencies, which is left out, and can change the value by a third or more.", "A separate calculation of its harmonic spectrum, by frozen waves, found no imaginary mode at its own wavevectors."]}, "run_times": {"this_property": ["Drawing of randomly displaced supercells: 3 s on 4 vCPUs (AMD EPYC).", "r²SCAN+U single point, 50 runs (spin-polarised): from 38 s (96 atoms, 4 k-points) to 2.6 min (160 atoms, 4 k-points) on 16 vCPUs (AMD EPYC), summing to 68 min.", "PBEsol+U single point, 3 runs (32 atoms, spin-polarised): from 12 s (20 k-points) to 34 s (84 k-points) on 16 vCPUs (AMD EPYC), summing to 58 s.", "PBEsol+U search for the lowest filling of the orbitals (32 atoms, 6 k-points, spin-polarised, light settings): 16 s on 4 vCPUs (AMD EPYC).", "PBEsol+U relaxation (32 atoms, 20 k-points, spin-polarised, 10 steps): 39 s on 16 vCPUs (AMD EPYC).", "PBEsol+U single point with band energies, 3 runs (32 atoms, 84 k-points, spin-polarised): from 36 s (bands at 30 k-points) to 60 s (bands at 46 k-points) on 16 vCPUs (AMD EPYC), summing to 2.4 min.", "PBEsol+U DFPT permittivity and Born charges with their ground state (32 atoms, 36 k-points, 192-point k-mesh for the field's response in a reduced basis, spin-polarised): 15 min on 32 vCPUs (Intel Xeon).", "phono3py and FourPhonon, phonon Boltzmann transport with three-phonon scattering and randomly sampled four-phonon processes, after a fit of force constants to given forces (16 atoms, 486 three-phonon q-points): 6.8 min on 16 vCPUs (AMD EPYC).", "Together these used 29 vCPU-hours."]}}